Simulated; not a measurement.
{"formula": "Ca8Rh2Ga", "space_group": "Cm", "property": "electric field gradients and quadrupole couplings", "method": {"name": "r²SCAN", "program": "dft", "known_error": "In our tests on 74 crystals, 83 quadrupole couplings of various elements lay typically 10% from the measured ones, and within 25% four times in five, though small ones can be far off."}, "notes": ["The gradients are for atoms at rest. Vzz is the tensor's principal value of largest size. A coupling is the size of eQVzz/h, for the isotope's tabulated quadrupole moment Q (Stone, IAEA, INDC(NDS)-0833, 2021). A site's number counts its element's sites in the structure's order."], "caution": "Some of these results are doubtful; see the notes after them.", "structure": {"cell": {"a": 8.952, "b": 13.213, "c": 5.717, "beta": 104.4}, "sites": [["Ca", "2a", 0, 0, 0], ["Ca", "2a", 0.2508, 0, 0.5986], ["Ca", "4b", 0.1242, 0.2613, 0.7972], ["Ca", "4b", 0.321, 0.3656, 0.3765], ["Ca", "4b", 0.4294, 0.1343, 0.2113], ["Rh", "4b", 0.1259, 0.1842, 0.2981], ["Ga", "2a", 0.6226, 0, 0.8617]], "relaxed_in": "r²SCAN", "starting_structure": "a calculated one from the Alexandria database"}, "values": {"sites": {"Ca1": {"Vzz_1e21_V_per_m2": 2.25, "asymmetry": 0.02, "isotope": "43Ca", "quadrupole_coupling_size_MHz": 2.22, "highest_NQR_line_MHz": 0.476}, "Ca2": {"Vzz_1e21_V_per_m2": 2.68, "asymmetry": 0.26, "isotope": "43Ca", "quadrupole_coupling_size_MHz": 2.64, "highest_NQR_line_MHz": 0.562}, "Ca3": {"Vzz_1e21_V_per_m2": 3.0, "asymmetry": 0.8, "isotope": "43Ca", "quadrupole_coupling_size_MHz": 2.96, "highest_NQR_line_MHz": 0.592}, "Ca4": {"Vzz_1e21_V_per_m2": -1.66, "asymmetry": 0.38, "isotope": "43Ca", "quadrupole_coupling_size_MHz": 1.64, "highest_NQR_line_MHz": 0.346}, "Ca5": {"Vzz_1e21_V_per_m2": 2.66, "asymmetry": 0.32, "isotope": "43Ca", "quadrupole_coupling_size_MHz": 2.63, "highest_NQR_line_MHz": 0.557}, "Rh": {"Vzz_1e21_V_per_m2": -2.78, "asymmetry": 0.26}, "Ga": {"Vzz_1e21_V_per_m2": 1.19, "asymmetry": 0.99, "isotope": "69Ga", "quadrupole_coupling_size_MHz": 4.93, "highest_NQR_line_MHz": 2.84}}}, "ground_state": {"method": "r²SCAN", "program": "dft", "energy_above_hull_meV_per_atom": 79, "magnetic_order": "none", "kind_of_order_is_decided_in_this_method": false}, "notes_on_the_results": {"notes": ["By Löwdin's projections, Ga's p orbital along the axis of Vzz holds 0.97 electrons, and the two across it 0.96 each on average. These counts move charge from anions to cations, so they compare only between sites with like neighbours, and to about 0.03 electron. In our tests an imbalance of under 0.2 electron followed the gradient poorly.", "At Ca1, Ca2, Ca3, Ca4, Ca5 and Rh, a coarser mesh of k-points may change the gradient by up to a quarter, or by 0.04 × 10²¹ V/m² where it is small.", "Where the asymmetry is near 1, Vzz's sign and axis say little."]}, "run_times": {"this_property": ["r²SCAN single point with electric field gradients, 2 runs (11 atoms): 25 s (324 k-points) and 45 s (640 k-points) on 16 vCPUs (AMD EPYC).", "r²SCAN single point (11 atoms, 324 k-points): 28 s on 16 vCPUs (AMD EPYC).", "Together these used 26 vCPU-minutes."]}}